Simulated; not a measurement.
{"material": "amorphous SiO₂/largely crystalline HfO₂ with an oxide layer of Ga, at 3.6×10¹⁴ cations/cm²", "family": "thinner and thicker dipole layers between amorphous silica and largely crystalline hafnia", "design": {"dopant": "Ga", "codopant": null, "share": 50, "cations": 4}, "added_cations_1e14_per_cm2": {"Ga": 3.63}, "method": "Learned potentials made this structure. NEP89 quenched the two films, and PET-MAD relaxed them, and then, with every mass set to 25 u, melted the middle of the stack at 5000 K, held it at 3200 K for 4.5 ps, cooled it to 1400 K in 9 ps and then to 100 K, and relaxed it. r²SCAN at 500 eV (PAW, Γ point, dipole correction) then relaxed it for up to 12 steps, towards 0.12 eV/Å. Atoms tagged 0 stayed where the potentials put them, and those tagged 2 moved as one body. The undoped stacks' and crystalline oxides' values were calculated beforehand in the DFT code, with the same PAW files. A threshold shift is the vacuum step of a blank, which is the same stack with a layer of HfO₂, less this stack's. The blank's layer has as many cations as this one. What HSE06 adds to the blank is taken from a blank with eight. No cell was tested for whether bonds still join the silica to the hafnia.", "check_against_measurements": "At this dose the method failed its check. With La, Al and Y, mean shifts from the blank were 0.165 V off, where predicting no shift gives 0.166, though the three came out in the measured order. From the stack with no layer, which wasn't the check's zero, they were 0.05 V off. The measured values were interpolated or scaled from other doses, and the other elements and quantities are unchecked at this one. No measured shift was compared for Ga.", "limits": "There is no silicon channel, gate metal or fixed charge, and the layer was put at the interface by hand. The potentials have no explicit long-range electrostatics. PET-MAD's energies favour large dipoles more than r²SCAN's do, so it probably exaggerates differences between layers. The slab's free faces can set its gap. The melt's height is fixed by an assumed volume for each oxide, which the added thickness mostly repeats.", "note": "This is one small glass. Its step scatters from glass to glass by 0.6 to 1.2 V, depending on the layer, so only the mean of many is a prediction. A state's shares are as the DFT code divides it among the atoms, and another division would give other shares.", "zero_of_the_shifts": "The blank only adds HfO₂ to HfO₂, which should shift nothing, yet its vacuum step lies 0.21 ± 0.05 V from that of the stack with no layer, for an unknown cause. So the zero of these shifts is unsure by about that much, and those from the blank were mostly more negative than the measured ones.", "threshold_shift_of_all_cells_V": {"mean": 0.1, "standard_error": 0.074, "cells": 126, "mean_from_the_stack_with_no_layer": 0.311}, "r2SCAN": {"vacuum_step_hafnia_less_silica_eV": 0.535, "slab_gap_eV": 3.121, "highest_filled_state_shares": {"O": 0.96, "Si": 0.0, "Hf": 0.04, "Ga": 0.0}, "lowest_empty_state_shares": {"O": 0.61, "Si": 0.39, "Hf": 0.0, "Ga": 0.0}, "threshold_shift_V": -1.707, "largest_force_left_eV_per_angstrom": 0.066, "dopants": {"Ga": {"effective_coordination_number": 4.13, "oxygen_bond_angstrom": 1.868, "share_of_its_oxygens_on_Si": 0.41, "share_of_its_oxygens_on_Hf": 0.71}}, "Si_O_Si_bridges": 41, "oxygens_on_one_Si": 13, "O_O_bonds": 0}, "structure_from_the_learned_potentials": {"cell_angstrom": [10.5, 10.5, 28.0], "elements": "O Si O Si O O O Si O O Si Si O O Si Si O Si O Si O O O O O O Si O O Si Si O Si O O O O O O O O O Si O Si Si Si Si O O O O O O O O Si Si O O O O Si Si O O Si O O O O Si O O Hf O Hf O O O O O O O Hf Hf O Hf O O O O O O O O O O O Hf O Hf O O O Hf Hf O Hf O Hf O O O O Hf O O O O O Hf Hf Hf O Hf O Hf O O O O O Hf Hf O Hf Hf Hf O Hf O Hf O Ga O O O Ga Ga Ga O O O", "tags": "1001101011100111000101100011100111001000000110010111100010001011001111101211211111111112221221112222222121112221222121212221111122212112222111221111111111", "positions_angstrom": [[5.354, 1.351, 12.517], [8.084, 5.656, 6.704], [2.458, 1.23, 7.9], [4.049, 3.548, 15.898], [4.119, 6.265, 10.05], [4.621, 7.228, 5.609], [2.352, 3.033, 9.951], [8.967, 0.831, 7.288], [3.851, 6.928, 12.576], [6.006, 8.228, 10.596], [2.662, 3.414, 11.495], [7.81, 8.662, 6.906], [7.625, 8.585, 8.539], [8.332, 6.966, 10.591], [3.052, 6.345, 11.328], [6.152, 8.801, 9.162], [8.011, 5.58, 8.332], [2.859, 3.557, 5.871], [8.404, 7.239, 6.377], [7.249, 7.644, 11.551], [5.014, 1.647, 7.347], [7.848, 8.898, 12.363], [9.284, 2.078, 11.364], [6.356, 9.006, 6.274], [0.539, 3.223, 8.069], [4.599, 8.04, 8.072], [5.628, 2.534, 11.421], [9.105, 4.517, 10.471], [6.512, 6.535, 12.417], [5.016, 5.669, 6.023], [3.93, 6.607, 8.499], [5.834, 0.805, 15.028], [1.222, 7.415, 9.338], [2.314, 4.977, 11.689], [9.648, 1.973, 6.34], [4.716, 5.544, 7.601], [1.122, 0.66, 10.564], [10.43, 6.488, 9.056], [6.643, 5.344, 5.939], [5.637, 10.237, 8.862], [2.336, 6.854, 8.256], [2.965, 3.714, 7.483], [6.07, 1.26, 8.494], [6.964, 3.383, 11.7], [5.238, 6.855, 13.402], [10.417, 3.417, 6.55], [4.815, 8.59, 6.543], [9.466, 9.214, 12.457], [9.85, 0.458, 8.583], [9.752, 9.364, 10.868], [10.114, 0.087, 13.122], [1.764, 2.553, 12.511], [1.854, 7.306, 10.826], [3.967, 4.629, 5.276], [7.546, 1.38, 7.847], [0.984, 8.976, 9.148], [4.673, 1.39, 14.021], [3.644, 0.997, 6.758], [3.87, 9.921, 6.328], [9.304, 4.615, 6.319], [4.29, 3.419, 11.542], [1.226, 3.705, 5.568], [9.004, 5.866, 9.619], [8.601, 3.491, 11.656], [8.76, 9.914, 6.501], [3.258, 1.998, 5.512], [0.152, 10.189, 9.78], [5.512, 8.309, 14.032], [5.826, 2.026, 9.873], [9.043, 4.009, 13.112], [7.684, 3.455, 15.909], [2.073, 2.758, 8.435], [7.95, 10.074, 15.278], [3.329, 9.183, 20.902], [6.776, 5.387, 15.744], [8.91, 0.076, 18.978], [1.577, 8.069, 21.188], [8.646, 7.906, 19.084], [1.559, 8.555, 18.999], [5.326, 5.645, 14.44], [6.955, 1.483, 17.371], [7.204, 5.353, 17.914], [3.568, 2.272, 16.734], [0.816, 6.55, 16.994], [3.43, 1.592, 18.538], [3.504, 8.958, 18.426], [4.751, 0.004, 18.959], [10.328, 0.156, 22.29], [8.576, 4.254, 22.716], [5.075, 4.253, 22.724], [9.582, 8.49, 16.492], [8.579, 1.448, 22.665], [1.579, 9.508, 22.714], [0.604, 5.113, 14.8], [9.366, 1.74, 15.062], [4.399, 2.955, 14.411], [10.326, 9.183, 20.901], [8.576, 9.505, 22.716], [5.077, 6.696, 22.667], [3.328, 5.403, 22.292], [10.324, 1.406, 20.706], [3.329, 0.152, 22.293], [1.574, 6.697, 22.659], [8.538, 2.862, 19.031], [1.573, 1.449, 22.663], [10.257, 1.96, 18.378], [10.158, 9.041, 18.323], [1.257, 9.171, 15.245], [6.827, 0.154, 22.293], [3.33, 3.934, 20.902], [8.575, 2.818, 21.19], [0.004, 0.374, 17.151], [6.823, 3.934, 20.903], [3.329, 1.406, 20.71], [5.078, 9.504, 22.72], [9.548, 3.834, 14.99], [6.822, 6.657, 20.711], [5.027, 7.757, 19.071], [6.825, 9.185, 20.9], [2.582, 0.06, 17.526], [10.327, 6.656, 20.706], [8.576, 8.069, 21.19], [6.826, 5.402, 22.294], [10.395, 7.01, 15.278], [6.537, 7.257, 16.374], [6.135, 9.167, 15.676], [6.767, 9.227, 17.693], [9.996, 10.216, 15.258], [1.58, 4.255, 22.716], [3.328, 6.657, 20.709], [5.08, 1.447, 22.669], [0.095, 3.449, 16.947], [8.578, 6.694, 22.66], [6.772, 3.412, 18.107], [6.868, 7.271, 18.428], [10.328, 3.932, 20.901], [5.077, 8.066, 21.191], [1.579, 2.818, 21.189], [10.328, 5.403, 22.289], [5.41, 4.07, 16.639], [6.912, 0.244, 18.898], [8.718, 5.81, 15.312], [5.076, 2.816, 21.193], [6.826, 1.408, 20.709], [1.316, 4.856, 16.594], [3.009, 4.727, 16.087], [5.139, 2.755, 19.072], [9.955, 8.134, 13.568], [0.379, 1.478, 11.997], [2.807, 9.983, 15.675], [7.54, 1.473, 15.557], [4.17, 8.931, 16.466], [1.599, 2.42, 19.039], [3.402, 0.437, 14.254]]}, "structure_after_r2SCAN": {"cell_angstrom": [10.5, 10.5, 28.0], "elements": "O Si O Si O O O Si O O Si Si O O Si Si O Si O Si O O O O O O Si O O Si Si O Si O O O O O O O O O Si O Si Si Si Si O O O O O O O O Si Si O O O O Si Si O O Si O O O O Si O O Hf O Hf O O O O O O O Hf Hf O Hf O O O O O O O O O O O Hf O Hf O O O Hf Hf O Hf O Hf O O O O Hf O O O O O Hf Hf Hf O Hf O Hf O O O O O Hf Hf O Hf Hf Hf O Hf O Hf O Ga O O O Ga Ga Ga O O O", "tags": "1001101011100111000101100011100111001000000110010111100010001011001111101211211111111112221221112222222121112221222121212221111122212112222111221111111111", "positions_angstrom": [[5.51, 1.45, 12.564], [8.084, 5.656, 6.704], [2.458, 1.23, 7.9], [4.286, 3.765, 15.907], [4.164, 6.307, 10.053], [4.621, 7.228, 5.609], [2.37, 3.096, 9.936], [8.967, 0.831, 7.288], [3.926, 7.003, 12.6], [6.075, 8.318, 10.658], [2.724, 3.452, 11.482], [7.81, 8.662, 6.906], [7.625, 8.585, 8.539], [8.348, 6.998, 10.588], [3.124, 6.399, 11.359], [6.174, 8.821, 9.198], [8.011, 5.58, 8.332], [2.859, 3.557, 5.871], [8.404, 7.239, 6.377], [7.323, 7.706, 11.596], [5.014, 1.647, 7.347], [7.96, 8.929, 12.421], [9.32, 2.12, 11.379], [6.356, 9.006, 6.274], [0.539, 3.223, 8.069], [4.599, 8.04, 8.072], [5.714, 2.583, 11.417], [9.162, 4.546, 10.463], [6.568, 6.617, 12.465], [5.016, 5.669, 6.023], [3.93, 6.607, 8.499], [6.045, 1.0, 15.086], [1.228, 7.414, 9.351], [2.412, 5.017, 11.714], [9.648, 1.973, 6.34], [4.716, 5.544, 7.601], [1.156, 0.722, 10.507], [10.43, 6.488, 9.056], [6.643, 5.344, 5.939], [5.637, 10.237, 8.862], [2.336, 6.854, 8.256], [2.965, 3.714, 7.483], [6.07, 1.26, 8.494], [7.029, 3.476, 11.66], [5.311, 6.994, 13.462], [10.417, 3.417, 6.55], [4.815, 8.59, 6.543], [9.575, 9.276, 12.489], [9.85, 0.458, 8.583], [9.792, 9.428, 10.885], [10.218, 0.16, 13.12], [1.822, 2.588, 12.488], [1.897, 7.318, 10.824], [3.967, 4.629, 5.276], [7.546, 1.38, 7.847], [0.984, 8.976, 9.148], [4.874, 1.564, 14.085], [3.644, 0.997, 6.758], [3.87, 9.921, 6.328], [9.304, 4.615, 6.319], [4.346, 3.422, 11.495], [1.226, 3.705, 5.568], [9.006, 5.886, 9.622], [8.666, 3.547, 11.671], [8.76, 9.914, 6.501], [3.258, 1.998, 5.512], [0.183, 10.216, 9.774], [5.6, 8.465, 14.046], [5.884, 2.027, 9.877], [9.137, 4.091, 13.106], [7.915, 3.633, 15.906], [2.073, 2.758, 8.435], [8.159, 10.242, 15.268], [3.615, 9.418, 20.91], [6.989, 5.574, 15.764], [9.18, 0.289, 18.995], [1.863, 8.304, 21.196], [8.91, 8.131, 19.091], [1.827, 8.755, 19.01], [5.446, 5.831, 14.544], [7.244, 1.684, 17.4], [7.443, 5.564, 17.897], [3.786, 2.5, 16.748], [1.024, 6.701, 17.0], [3.698, 1.816, 18.553], [3.776, 9.168, 18.468], [5.027, 0.226, 18.964], [10.614, 0.391, 22.299], [8.862, 4.489, 22.725], [5.361, 4.488, 22.732], [9.82, 8.676, 16.507], [8.865, 1.683, 22.674], [1.865, 9.743, 22.722], [0.814, 5.271, 14.778], [9.597, 1.906, 15.064], [4.632, 3.146, 14.42], [10.612, 9.419, 20.909], [8.862, 9.741, 22.725], [5.363, 6.931, 22.675], [3.614, 5.638, 22.301], [10.61, 1.641, 20.714], [3.615, 0.388, 22.301], [1.86, 6.933, 22.668], [8.828, 3.093, 19.038], [1.859, 1.684, 22.671], [10.527, 2.153, 18.407], [10.428, 9.243, 18.34], [1.472, 9.358, 15.224], [7.113, 0.389, 22.301], [3.616, 4.169, 20.91], [8.861, 3.053, 21.199], [0.263, 0.562, 17.164], [7.109, 4.17, 20.911], [3.615, 1.642, 20.719], [5.364, 9.74, 22.728], [9.766, 3.992, 14.976], [7.108, 6.892, 20.719], [5.321, 7.984, 19.08], [7.111, 9.42, 20.909], [2.832, 0.262, 17.574], [10.613, 6.891, 20.714], [8.862, 8.304, 21.198], [7.112, 5.638, 22.303], [10.599, 7.16, 15.298], [6.816, 7.461, 16.352], [6.34, 9.326, 15.676], [7.02, 9.439, 17.683], [10.212, 10.393, 15.299], [1.866, 4.491, 22.724], [3.614, 6.892, 20.717], [5.366, 1.682, 22.677], [0.327, 3.606, 16.918], [8.864, 6.93, 22.669], [7.049, 3.617, 18.133], [7.146, 7.486, 18.424], [10.614, 4.167, 20.91], [5.363, 8.302, 21.2], [1.865, 3.053, 21.197], [10.614, 5.639, 22.298], [5.65, 4.252, 16.665], [7.176, 0.433, 18.925], [8.934, 5.957, 15.308], [5.362, 3.052, 21.201], [7.112, 1.644, 20.717], [1.542, 5.014, 16.582], [3.236, 4.946, 16.052], [5.413, 2.972, 19.082], [10.146, 8.188, 13.533], [0.43, 1.526, 11.973], [3.009, 10.163, 15.736], [7.768, 1.648, 15.576], [4.403, 9.118, 16.495], [1.868, 2.647, 19.046], [3.593, 0.638, 14.33]]}, "run_times": ["melt and quench of 2 cells with the learned potential PET-MAD, 64 runs (154 atoms): 1,950 to 4,652 s each on 4 vCPUs (AMD EPYC, Intel Xeon).", "r²SCAN relaxation, 128 runs (154 atoms): 86 to 663 s each on 16 vCPUs (AMD EPYC, Intel Xeon).", "HSE06 single point, 4 runs (154 atoms): 330 to 685 s each on 16 vCPUs (AMD EPYC, Intel Xeon)."]}